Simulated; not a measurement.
{"formula": "K2YNpO6", "space_group": "Fm-3m", "property": "electric field gradients and quadrupole couplings", "method": {"name": "r²SCAN", "program": "dft", "known_error": "In our tests on 74 crystals, 83 quadrupole couplings of various elements lay typically 10% from the measured ones, and within 25% four times in five, though small ones can be far off."}, "notes": ["The gradients are for atoms at rest. Vzz is the tensor's principal value of largest size. A coupling is the size of eQVzz/h, for the isotope's tabulated quadrupole moment Q (Stone, IAEA, INDC(NDS)-0833, 2021).", "Spin–orbit coupling is left out, which can move the gradients at and beside Np. In our tests it moved some heavy elements' by next to nothing, and Bi's in Bi₂Se₃ by over half.", "The remaining notes are on the crystal's structure and ground state.", "Where empty 5f levels set the gap, that in r²SCAN can be far narrower than a hybrid functional's, and we haven't tested it against measurement.", "With spin–orbit coupling a gap in r²SCAN is usually too narrow, so it needn't be nearer the real one than the gap without."], "values": {"sites": {"K": {"Vzz_1e21_V_per_m2": 0.0}, "Y": {"Vzz_1e21_V_per_m2": 0.0}, "Np": {"Vzz_1e21_V_per_m2": 0.0}, "O": {"Vzz_1e21_V_per_m2": 3.05, "asymmetry": 0.0, "Vzz_axis": "along ⟨100⟩ (along its bonds to Np and Y)", "isotope": "17O", "quadrupole_coupling_size_MHz": 1.89, "highest_NQR_line_MHz": 0.567}}}, "structure": {"cell": {"a": 8.521}, "sites": [["K", "8c", 0.25, 0.25, 0.25], ["Y", "4a", 0, 0, 0], ["Np", "4b", 0.5, 0.5, 0.5], ["O", "24e", 0.2636, 0, 0]], "relaxed_in": "r²SCAN", "starting_structure": "a calculated one from the Alexandria database"}, "ground_state": {"method": "r²SCAN", "program": "dft", "energy_above_hull_meV_per_atom": 10, "magnetic_order": "none"}, "notes_on_the_results": {"notes": ["Among the atoms of O, Vzz lies along 3 different directions.", "By Löwdin's projections, O's p orbital along the axis of Vzz holds 1.52 electrons, and the two across it 1.66 each on average. These counts move charge from anions to cations, so they compare only between sites with like neighbours, and to about 0.03 electron. In our tests an imbalance of under 0.2 electron followed the gradient poorly."]}, "run_times": {"this_property": ["r²SCAN single point with electric field gradients (10 atoms, 6×6×6 k-mesh): 4 s on 4 vCPUs (AMD EPYC).", "r²SCAN single point (10 atoms, 6×6×6 k-mesh): 5 s on 4 vCPUs (Intel Xeon).", "Together these used 36 vCPU-seconds."]}}